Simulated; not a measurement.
{"formula": "Zr6ON", "space_group": "R32", "property": "surface energy and work function", "of": {"face": "(1 0 -1 1)", "terminations": ["half a plane of Zr, with N at 0.25 Å, Zr at 0.53 Å and Zr at 0.87 Å beneath it as cut", "half a plane of Zr, with Zr at 0.39 Å and O at 0.55 Å beneath it as cut"]}, "method": {"name": "r²SCAN on a slab", "program": "dft", "known_error": "In our r²SCAN tests, work functions were 0.2 eV too low on average and up to 0.7 (37 faces of 16 crystals), and five elements' mean surface energies within 21% of measurement; compounds' are untested."}, "notes": ["The surface stress is rough: in our test on one face of a metal, it went from 0.8 to 1.9 N/m with the mesh and the thickness.", "The cut leaves half of one plane on each side, and a face that ends in a whole plane can have very different values.", "The slab's two sides differ, so its energy and stress are their means, and any pair of numbers is in the order of the terminations.", "The slab is bare and stoichiometric. A learned potential (PET-OMat) chose its cut and starting positions, from which r²SCAN relaxed it, with its middle held. A reconstruction may have been missed, and no other thickness was tried."], "caution": "Some of these results are doubtful; see the notes after them.", "structure": {"cell": {"a": 5.656, "c": 31.4}, "sites": [["Zr", "9d", 0.3411, 0, 0], ["Zr", "9e", 0.3487, 0, 0.5], ["Zr", "18f", 0.0031, 0.6561, 0.9164], ["O", "6c", 0, 0, 0.3746], ["N", "6c", 0, 0, 0.2087]], "relaxed_in": "r²SCAN", "starting_structure": "a calculated one, made by putting other elements into a structure from the Materials Project or the Crystallography Open Database and relaxing it with the learned potential PET-OMat", "slab": {"atoms": 96, "thickness_A": 14.5, "surface_cell": {"a": 10.96, "b": 11.31, "gamma": 75.1}}}, "values": {"mean_surface_energy_J_per_m2": 1.98, "work_function_eV": [3.17, 3.18], "mean_tensile_surface_stress_averaged_over_directions_N_per_m": 1.9, "outer_atoms_move_out_from_slab_middle_A": [{"Zr": -0.09}, {"Zr": -0.17}]}, "ground_state": {"method": "r²SCAN", "program": "dft", "energy_above_hull_meV_per_atom": 6, "magnetic_order": "none"}, "notes_on_the_results": {"notes": ["Relaxing forms new Zr–N bonds of 2.41 Å in place of severed ones.", "It moves N atoms by up to 1.5 Å, so the values are of a face that has rearranged, and may no longer end as it was cut.", "The cut breaks 41.7 Zr–Zr (3.17 to 3.42 Å), 4.2 Zr–N (2.25 to 2.27 Å) and 4.2 Zr–O (2.27 to 2.29 Å) bonds per nm², for the two new faces together.", "Another cut of this face gives 1.98 J/m², as the mean of its two sides.", "The remaining notes are on the crystal's structure and ground state.", "The crystal lies 6 meV per atom above another structure of this formula, one from Alexandria in space group P-31c."]}, "run_times": {"this_property": ["The learned potential PET-OMat, first guess at the structure, which DFT may not use (16 atoms): 10 s on 4 vCPUs (AMD EPYC).", "The learned potential PET-OMat, screening and relaxations of candidate slabs, 4 runs: from 49 s (at most 112 atoms, 1 face) to 3.3 min (at most 112 atoms, 14 faces) on 16 vCPUs, summing to 6.6 min.", "r²SCAN relaxation in a fixed cell, 2 runs (16 atoms, 49 k-points, cell with vacuum, 4 steps): 25 to 55 s each on 4 vCPUs.", "r²SCAN relaxation in a fixed cell (48 atoms, 28 k-points, cell with vacuum, 7 steps): 6.1 min on 16 vCPUs (Intel Xeon).", "r²SCAN single point, 4 runs (16 atoms): from 63 s (100 k-points, cell with vacuum) to 6.6 min (700 k-points) on 4 vCPUs (Intel Xeon), summing to 13 min.", "r²SCAN single point (48 atoms, 50 k-points, cell with vacuum): 2.4 min on 16 vCPUs (AMD EPYC).", "r²SCAN relaxation in a fixed cell, 2 runs (cell with vacuum, 7 steps): 10 min (112 atoms, 14 k-points) and 11 min (96 atoms, 16 k-points) on 16 vCPUs (Intel Xeon).", "r²SCAN single point, 4 runs: from 77 s (16 atoms, 800 k-points) to 6.3 min (112 atoms, 20 k-points, cell with vacuum) on 16 vCPUs, summing to 15 min.", "Together these used 15 vCPU-hours.", "These runs were for 5 cuts of its faces together."]}}